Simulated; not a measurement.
{"formula": "UO2(H2AsO4)2·H2O", "space_group": "C2/c", "property": "Seebeck coefficient against doping and temperature", "of": {"carriers": "holes"}, "method": {"name": "Boltzmann equation at a constant relaxation time, on HSE06's bands with spin–orbit coupling, as our own script fitted them to its levels and r²SCAN's", "program": "The DFT code and BoltzTraP2 26.3.1", "known_error": "In our only tests with gaps over 1 eV in r²SCAN, on three oxides and TiCoSb, whose gaps reach 2.2 eV, it fell short of all 14 measured coefficients, typically by a third."}, "notes": ["BoltzTraP2 interpolated the bands from 33 k-points that symmetry leaves distinct, and misses further points near the edges by about 1 meV.", "Each mass is that of one parabolic band with as many holes and the same conductivity or Seebeck coefficient.", "The values without an axis are for grains of all orientations side by side. In so low a symmetry the axes are the conductivity's principal ones, which are found anew at each doping and temperature.", "While one sign of carrier conducts, the coefficient depends on how the relaxation time changes with energy, and not on its length. The second set of values has scattering in proportion to the density of states, which in doped crystals missed measurements by more, nearly always falling short, and sometimes had the wrong sign.", "Doping only moves the Fermi level in the static crystal's bands, which is crude at 10²¹ per cm³. Phonon drag and polarons are left out, and whether the crystal can be so doped or so heated isn't calculated.", "The remaining notes are on the crystal's structure and ground state.", "Where empty 5f levels set the gap, that in r²SCAN+rVV10 can be far narrower than a hybrid functional's, and we haven't tested it against measurement.", "With spin–orbit coupling a gap in r²SCAN+rVV10 is usually too narrow, so it needn't be nearer the real one than the gap without."], "caution": "Some of these results are doubtful; see the notes after them.", "values": {"net_doping_per_cm3": [1e+18, 1e+19, 1e+20, 1e+21], "seebeck_coefficient_microvolt_per_K": {"300 K": [707, 508, 310, 113], "600 K": [767, 568, 370, 172], "900 K": [807, 609, 410, 213]}, "seebeck_coefficient_with_scattering_by_density_of_states_microvolt_per_K": {"300 K": [666, 467, 270, 80], "600 K": [740, 541, 343, 147], "900 K": [791, 592, 394, 199]}, "seebeck_coefficient_by_axis_microvolt_per_K": {"best conducting": {"300 K": [707, 509, 310, 110], "600 K": [754, 556, 357, 155], "900 K": [784, 586, 387, 187]}, "second": {"300 K": [694, 496, 298, 104], "600 K": [768, 569, 371, 177], "900 K": [819, 621, 423, 227]}, "third": {"300 K": [741, 543, 345, 146], "600 K": [806, 607, 409, 213], "900 K": [844, 646, 447, 250]}}, "conductivity_over_relaxation_time_1e18_per_ohm_m_s": {"300 K": [0.0036, 0.036, 0.35, 2.8], "600 K": [0.0018, 0.018, 0.18, 1.5], "900 K": [0.0012, 0.011, 0.11, 1.0]}, "conductivity_over_relaxation_time_by_axis_1e18_per_ohm_m_s": {"best conducting": {"300 K": [0.0058, 0.058, 0.57, 4.5], "600 K": [0.0028, 0.028, 0.28, 2.3], "900 K": [0.0016, 0.016, 0.16, 1.4]}, "second": {"300 K": [0.0038, 0.037, 0.36, 2.6], "600 K": [0.0018, 0.018, 0.18, 1.5], "900 K": [0.0012, 0.012, 0.12, 1.0]}, "third": {"300 K": [0.0013, 0.013, 0.13, 1.2], "600 K": [0.00086, 0.0086, 0.085, 0.78], "900 K": [0.00065, 0.0065, 0.065, 0.61]}}, "fermi_level_below_the_valence_band_top_eV": {"300 K": [-0.16, -0.1, -0.04, 0.03], "600 K": [-0.39, -0.27, -0.15, -0.02], "900 K": [-0.63, -0.45, -0.27, -0.08]}, "conductivity_mass_in_electron_masses": {"300 K": [7.8, 7.8, 8.0, 10], "600 K": [15, 15, 16, 19], "900 K": [24, 25, 25, 28]}, "seebeck_mass_in_electron_masses": {"300 K": [5.2, 5.2, 5.1, 4.2], "600 K": [4.1, 4.1, 4.1, 3.7], "900 K": [3.8, 3.8, 3.8, 3.6]}, "highest_power_factor_over_relaxation_time_1e10_W_per_m_K2_s": {"300 K": 4.8, "600 K": 4.6, "900 K": 4.6}, "doping_at_that_power_factor_per_cm3": {"300 K": 4e+20, "600 K": 7e+20, "900 K": 1e+21}, "seebeck_coefficient_at_that_power_factor_microvolt_per_K": {"300 K": 189, "600 K": 198, "900 K": 213}, "gap_of_these_bands_eV": 4.56}, "structure": {"cell": {"a": 13.091, "b": 8.765, "c": 8.896, "beta": 125.12}, "sites": [["U", "4e", 0, 0.1519, 0.25], ["H", "8f", 0.028, 0.1883, 0.6917], ["H", "8f", 0.0986, 0.399, 0.0815], ["H", "8f", 0.2432, 0.1081, 0.2207], ["As", "8f", 0.1861, 0.4935, 0.94], ["O", "4e", 0, 0.8758, 0.25], ["O", "8f", 0.0541, 0.1546, 0.4853], ["O", "8f", 0.0726, 0.4122, 0.9526], ["O", "8f", 0.1243, 0.364, 0.2859], ["O", "8f", 0.1998, 0.0536, 0.3488], ["O", "8f", 0.2297, 0.3515, 0.8566]], "relaxed_in": "r²SCAN+rVV10", "starting_structure": "a calculated one from the Materials Project"}, "ground_state": {"method": "r²SCAN+rVV10", "program": "dft", "energy_above_hull_meV_per_atom": 0, "magnetic_order": "none"}, "notes_on_the_results": {"notes": ["The holes are so heavy that they may hop rather than move in bands, which the calculation assumes.", "The bands are r²SCAN's, corrected by a fit to HSE06's own levels at 38 k-points. Near the edges the fit misses a point that is left out of it by about 15 meV, on average.", "The bands have a gap of 4.56 eV, against a gap of 2.55 eV in r²SCAN with spin–orbit coupling. HSE06 places f bands only roughly, so these results would be unreliable if the narrow f bands of U lay near a band edge, which this calculation doesn't tell.", "Within 0.3 eV of their top, the valence bands have maxima at the zone-boundary point k = (1, 0, 0) (one valley), at the zone-boundary point k = (1, 0, 0) (one valley, 0.09 eV lower), at the zone-boundary point k = (0.5, 0.5, 0) (2 valleys, 0.17 eV lower) and at the zone-boundary point k = (0.5, 0.5, 0) (one valley, 0.21 eV lower). Here k is in the reciprocal axes of the conventional cell. Near the valence band's top the fit misses one of HSE06's own levels by 45 meV, so a valley there may be only the fit's, and the holes' masses and coefficients may be well off. Valleys with a barrier of under 15 meV between them count as one.", "The highest power factor is sought among the dopings of 10¹⁷ to 10²¹ per cm³ that give the coefficient the carriers' own sign, and leave the Fermi level within 0.5 eV of the gap. At 900 K it is still rising at one of those limits."]}, "run_times": {"this_property": ["r²SCAN single point (40 atoms, 24 k-points): 21 s on 4 vCPUs (AMD EPYC).", "r²SCAN single point (40 atoms, 100 k-points): 20 s on 16 vCPUs (AMD EPYC).", "r²SCAN single point with band energies, 2 runs (40 atoms, 24 k-points): 16 s (bands at 33 k-points) and 27 s (bands at 74 k-points) on 16 vCPUs (AMD EPYC).", "r²SCAN+SOC single point with band energies, 4 runs (40 atoms, 24 k-points): from 32 s (bands at 33 k-points) to 39 s (bands at 6 k-points) on 16 vCPUs, summing to 2.3 min.", "Gaussian-process model of a hybrid's correction to the bands, 4 runs: 1 s each on 4 vCPUs (Intel Xeon), summing to 4 s.", "HSE06+SOC single point with band energies, 6 runs (40 atoms, 12 k-points, light settings): from 6.5 min (bands at 2 k-points) to 10 min (bands at 6 k-points) on 32 vCPUs (Intel Xeon), summing to 52 min.", "BoltzTraP2, band interpolation and Boltzmann transport (40 atoms, 25 bands, 33 irreducible k-points): 5 s on 4 vCPUs (Intel Xeon).", "BoltzTraP2, band interpolation and search for valleys (40 atoms, 25 bands, 33 irreducible k-points): 2 s on 4 vCPUs (Intel Xeon).", "Together these used 28 vCPU-hours."]}}